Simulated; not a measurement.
{"formula": "KNpO2(NO3)3", "space_group": "C2/c", "property": "infrared spectrum", "method": {"name": "r²SCAN, from the harmonic vibrations at Γ and the Born charges, with those charges from Berry phases, and with the electronic permittivity in HSE06", "program": "dft", "known_error": "In our tests of r²SCAN on 200 measured infrared and Raman lines of 41 crystals, half of the frequencies were within 1.6% and nine in ten within 7%, soft ones worst, but no intensity was compared with a measurement; none of those tests was on a magnet."}, "notes": ["In our tests HSE06's electronic permittivity was 5% below the measured one in MnO, and 7 to 25% below PBEsol+U's in four oxides.", "By symmetry, the optical modes are 21Ag + 24Bg, seen in Raman spectra alone; and 23Au + 25Bu, seen in infrared spectra alone.", "Only a few kinds of bond are examined in naming a mode's motion, so it may also stretch others.", "The lines are at their harmonic, transverse frequencies. Stability away from Γ wasn't calculated. Intensities are areas, averaged over directions and for a mole of the formula as it's written. A relative one has the largest as 100, and is null where symmetry forbids the line. Brackets give the direction of the field that is absorbed. Only the main shares of the kinetic energy are given.", "The values leave out spin–orbit coupling.", "The remaining notes are on the crystal's structure and ground state.", "A partly filled 5f shell has several states in r²SCAN, and a calculation can end in one that is up to 0.1 eV per atom above the lowest, with another gap and another ranking of the magnetic orders. An order of the 5f electrons can distort a crystal far more here than it really does: in our tests it strained a cubic one by 3.5%.", "The ground state's moments on neptunium are the spins alone, without the orbital moments that spin–orbit coupling brings. The real moments on neptunium, and their order, may be quite different, or they may vanish.", "r²SCAN puts the filled 5f levels of neptunium too high and the empty ones too low, so the real gap may be much wider than r²SCAN's, as it was by 1.5 to 2 eV in our tests of three dioxides.", "With spin–orbit coupling a gap in r²SCAN is usually too narrow, so it needn't be nearer the real one than the gap without.", "r²SCAN can choose the wrong magnetic order, or give one to a crystal that really has none."], "caution": "Some of these results are doubtful; see the notes after them.", "structure": {"cell": {"a": 13.431, "b": 9.708, "c": 7.799, "beta": 115.88}, "sites": [["K", "4c", 0.25, 0.25, 0], ["Np", "4e", 0, 0.2303, 0.25], ["N", "4e", 0, 0.527, 0.25], ["N", "8f", 0.1651, 0.0779, 0.5702], ["O", "4e", 0, 0.6517, 0.25], ["O", "8f", 0.0684, 0.4568, 0.3899], ["O", "8f", 0.0962, 0.2312, 0.1553], ["O", "8f", 0.0983, 0.0191, 0.4166], ["O", "8f", 0.1499, 0.2066, 0.5799], ["O", "8f", 0.238, 0.0155, 0.6981]], "relaxed_in": "r²SCAN", "starting_structure": "a calculated one from the Materials Project"}, "values": {"infrared_active_lines": 48, "strongest_line_cm-1": 1537, "its_intensity_km_per_mol": 1552, "total_intensity_km_per_mol": 6630, "highest_polar_longitudinal_frequency_cm-1": 1588, "lines": [{"frequency_cm-1": 26, "symmetry": "Bu (⊥ b)", "relative_intensity": 0, "raman_active": false, "kinetic_energy": "O 63%, K 17%", "motion": "shifts NO₃ groups"}, {"frequency_cm-1": 29, "symmetry": "Bg", "relative_intensity": null, "raman_active": true, "kinetic_energy": "O 53%, Np 36%"}, {"frequency_cm-1": 37, "symmetry": "Ag", "relative_intensity": null, "raman_active": true, "kinetic_energy": "Np 51%, O 40%"}, {"frequency_cm-1": 49, "symmetry": "Au (∥ b)", "relative_intensity": 1, "raman_active": false, "kinetic_energy": "K 45%, O 42%"}, {"frequency_cm-1": 50, "symmetry": "Bg", "relative_intensity": null, "raman_active": true, "kinetic_energy": "Np 71%, O 26%"}, {"frequency_cm-1": 55, "symmetry": "Bg", "relative_intensity": null, "raman_active": true, "kinetic_energy": "O 66%, Np 22%"}, {"frequency_cm-1": 60, "symmetry": "Bu (⊥ b)", "relative_intensity": 0, "raman_active": false, "kinetic_energy": "K 46%, O 38%"}, {"frequency_cm-1": 64, "symmetry": "Bg", "relative_intensity": null, "raman_active": true, "kinetic_energy": "O 78%, N 18%", "motion": "shifts NO₃ groups"}, {"frequency_cm-1": 68, "symmetry": "Ag", "relative_intensity": null, "raman_active": true, "kinetic_energy": "O 79%, N 17%", "motion": "shifts NO₃ groups"}, {"frequency_cm-1": 72, "symmetry": "Bu (⊥ b)", "relative_intensity": 0, "raman_active": false, "kinetic_energy": "O 53%, K 35%"}, {"frequency_cm-1": 73, "symmetry": "Au (∥ b)", "relative_intensity": 0, "raman_active": false, "kinetic_energy": "K 79%, O 17%"}, {"frequency_cm-1": 74, "symmetry": "Bg", "relative_intensity": null, "raman_active": true, "kinetic_energy": "O 79%, N 20%", "motion": "shifts NO₃ groups"}, {"frequency_cm-1": 81, "symmetry": "Bu (⊥ b)", "relative_intensity": 3, "raman_active": false, "kinetic_energy": "K 76%, O 19%"}, {"frequency_cm-1": 83, "symmetry": "Au (∥ b)", "relative_intensity": 1, "raman_active": false, "kinetic_energy": "K 52%, O 40%"}, {"frequency_cm-1": 85, "symmetry": "Ag", "relative_intensity": null, "raman_active": true, "kinetic_energy": "O 80%", "motion": "shifts NO₃ groups"}, {"frequency_cm-1": 93, "symmetry": "Bu (⊥ b)", "relative_intensity": 0, "raman_active": false, "kinetic_energy": "O 66%, N 17%", "motion": "shifts NO₃ groups"}, {"frequency_cm-1": 96, "symmetry": "Bg", "relative_intensity": null, "raman_active": true, "kinetic_energy": "O 93%", "motion": "turns NO₃ groups"}, {"frequency_cm-1": 96, "symmetry": "Au (∥ b)", "relative_intensity": 0, "raman_active": false, "kinetic_energy": "O 67%, K 20%"}, {"frequency_cm-1": 107, "symmetry": "Bu (⊥ b)", "relative_intensity": 2, "raman_active": false, "kinetic_energy": "O 58%, K 17%, N 16%", "motion": "shifts NO₃ groups"}, {"frequency_cm-1": 112, "symmetry": "Ag", "relative_intensity": null, "raman_active": true, "kinetic_energy": "O 90%"}, {"frequency_cm-1": 112, "symmetry": "Au (∥ b)", "relative_intensity": 0, "raman_active": false, "kinetic_energy": "K 72%, O 26%"}, {"frequency_cm-1": 113, "symmetry": "Bu (⊥ b)", "relative_intensity": 1, "raman_active": false, "kinetic_energy": "O 57%, K 36%"}, {"frequency_cm-1": 113, "symmetry": "Bg", "relative_intensity": null, "raman_active": true, "kinetic_energy": "O 83%, N 16%", "motion": "shifts NO₃ groups"}, {"frequency_cm-1": 120, "symmetry": "Bu (⊥ b)", "relative_intensity": 0, "raman_active": false, "kinetic_energy": "O 64%, K 27%"}, {"frequency_cm-1": 121, "symmetry": "Au (∥ b)", "relative_intensity": 0, "raman_active": false, "kinetic_energy": "O 81%, K 17%", "motion": "turns NO₃ groups"}, {"frequency_cm-1": 123, "symmetry": "Bu (⊥ b)", "relative_intensity": 0, "raman_active": false, "kinetic_energy": "O 78%, K 18%", "motion": "turns NO₃ groups"}, {"frequency_cm-1": 131, "symmetry": "Au (∥ b)", "relative_intensity": 0, "raman_active": false, "kinetic_energy": "O 91%", "motion": "turns NO₃ groups"}, {"frequency_cm-1": 149, "symmetry": "Au (∥ b)", "relative_intensity": 0, "raman_active": false, "kinetic_energy": "O 90%"}, {"frequency_cm-1": 151, "symmetry": "Ag", "relative_intensity": null, "raman_active": true, "kinetic_energy": "O 100%", "motion": "turns NO₃ groups"}, {"frequency_cm-1": 162, "symmetry": "Bg", "relative_intensity": null, "raman_active": true, "kinetic_energy": "O 96%", "motion": "turns NO₃ groups"}, {"frequency_cm-1": 169, "symmetry": "Bg", "relative_intensity": null, "raman_active": true, "kinetic_energy": "O 80%"}, {"frequency_cm-1": 185, "symmetry": "Ag", "relative_intensity": null, "raman_active": true, "kinetic_energy": "O 97%", "motion": "turns NO₃ groups"}, {"frequency_cm-1": 189, "symmetry": "Bu (⊥ b)", "relative_intensity": 0, "raman_active": false, "kinetic_energy": "O 91%", "motion": "turns NO₃ groups"}, {"frequency_cm-1": 190, "symmetry": "Bu (⊥ b)", "relative_intensity": 3, "raman_active": false, "kinetic_energy": "O 92%", "motion": "turns NO₃ groups"}, {"frequency_cm-1": 194, "symmetry": "Bg", "relative_intensity": null, "raman_active": true, "kinetic_energy": "O 88%"}, {"frequency_cm-1": 203, "symmetry": "Au (∥ b)", "relative_intensity": 1, "raman_active": false, "kinetic_energy": "O 94%"}, {"frequency_cm-1": 211, "symmetry": "Bu (⊥ b)", "relative_intensity": 0, "raman_active": false, "kinetic_energy": "O 93%"}, {"frequency_cm-1": 211, "symmetry": "Ag", "relative_intensity": null, "raman_active": true, "kinetic_energy": "O 93%"}, {"frequency_cm-1": 215, "symmetry": "Bg", "relative_intensity": null, "raman_active": true, "kinetic_energy": "O 96%", "motion": "turns NO₃ groups"}, {"frequency_cm-1": 221, "symmetry": "Ag", "relative_intensity": null, "raman_active": true, "kinetic_energy": "O 79%, N 17%", "motion": "shifts NO₃ groups"}, {"frequency_cm-1": 223, "symmetry": "Bu (⊥ b)", "relative_intensity": 0, "raman_active": false, "kinetic_energy": "O 92%", "motion": "turns NO₃ groups"}, {"frequency_cm-1": 223, "symmetry": "Bg", "relative_intensity": null, "raman_active": true, "kinetic_energy": "O 92%", "motion": "turns NO₃ groups"}, {"frequency_cm-1": 224, "symmetry": "Au (∥ b)", "relative_intensity": 2, "raman_active": false, "kinetic_energy": "O 80%", "motion": "shifts NO₃ groups"}, {"frequency_cm-1": 231, "symmetry": "Au (∥ b)", "relative_intensity": 0, "raman_active": false, "kinetic_energy": "O 77%, N 20%", "motion": "shifts NO₃ groups"}, {"frequency_cm-1": 232, "symmetry": "Ag", "relative_intensity": null, "raman_active": true, "kinetic_energy": "O 82%, N 16%", "motion": "shifts NO₃ groups"}, {"frequency_cm-1": 239, "symmetry": "Bu (⊥ b)", "relative_intensity": 3, "raman_active": false, "kinetic_energy": "O 78%"}, {"frequency_cm-1": 247, "symmetry": "Bg", "relative_intensity": null, "raman_active": true, "kinetic_energy": "O 86%"}, {"frequency_cm-1": 249, "symmetry": "Au (∥ b)", "relative_intensity": 1, "raman_active": false, "kinetic_energy": "O 86%", "motion": "turns NO₃ groups"}, {"frequency_cm-1": 252, "symmetry": "Ag", "relative_intensity": null, "raman_active": true, "kinetic_energy": "O 90%", "motion": "turns NO₃ groups"}, {"frequency_cm-1": 294, "symmetry": "Bu (⊥ b)", "relative_intensity": 4, "raman_active": false, "kinetic_energy": "O 82%, Np 18%"}, {"frequency_cm-1": 295, "symmetry": "Au (∥ b)", "relative_intensity": 5, "raman_active": false, "kinetic_energy": "O 81%, Np 18%"}, {"frequency_cm-1": 295, "symmetry": "Bg", "relative_intensity": null, "raman_active": true, "kinetic_energy": "O 79%, Np 20%"}, {"frequency_cm-1": 299, "symmetry": "Ag", "relative_intensity": null, "raman_active": true, "kinetic_energy": "O 78%, Np 20%"}, {"frequency_cm-1": 714, "symmetry": "Bu (⊥ b)", "relative_intensity": 0, "raman_active": false, "kinetic_energy": "O 96%", "motion": "bends NO₃ groups"}, {"frequency_cm-1": 714, "symmetry": "Bg", "relative_intensity": null, "raman_active": true, "kinetic_energy": "O 96%", "motion": "bends NO₃ groups"}, {"frequency_cm-1": 716, "symmetry": "Bu (⊥ b)", "relative_intensity": 0, "raman_active": false, "kinetic_energy": "O 96%", "motion": "bends NO₃ groups"}, {"frequency_cm-1": 716, "symmetry": "Bg", "relative_intensity": null, "raman_active": true, "kinetic_energy": "O 96%", "motion": "bends NO₃ groups"}, {"frequency_cm-1": 719, "symmetry": "Ag", "relative_intensity": null, "raman_active": true, "kinetic_energy": "O 95%", "motion": "bends NO₃ groups"}, {"frequency_cm-1": 719, "symmetry": "Au (∥ b)", "relative_intensity": 0, "raman_active": false, "kinetic_energy": "O 95%", "motion": "bends NO₃ groups"}, {"frequency_cm-1": 738, "symmetry": "Au (∥ b)", "relative_intensity": 5, "raman_active": false, "kinetic_energy": "O 92%", "motion": "bends NO₃ groups"}, {"frequency_cm-1": 738, "symmetry": "Ag", "relative_intensity": null, "raman_active": true, "kinetic_energy": "O 92%", "motion": "bends NO₃ groups"}, {"frequency_cm-1": 740, "symmetry": "Bg", "relative_intensity": null, "raman_active": true, "kinetic_energy": "O 92%", "motion": "bends NO₃ groups"}, {"frequency_cm-1": 740, "symmetry": "Bu (⊥ b)", "relative_intensity": 6, "raman_active": false, "kinetic_energy": "O 92%", "motion": "bends NO₃ groups"}, {"frequency_cm-1": 748, "symmetry": "Ag", "relative_intensity": null, "raman_active": true, "kinetic_energy": "O 93%", "motion": "bends NO₃ groups"}, {"frequency_cm-1": 752, "symmetry": "Au (∥ b)", "relative_intensity": 0, "raman_active": false, "kinetic_energy": "O 93%", "motion": "bends NO₃ groups"}, {"frequency_cm-1": 802, "symmetry": "Bu (⊥ b)", "relative_intensity": 0, "raman_active": false, "kinetic_energy": "N 77%, O 23%", "motion": "bends NO₃ groups"}, {"frequency_cm-1": 803, "symmetry": "Bg", "relative_intensity": null, "raman_active": true, "kinetic_energy": "N 76%, O 24%", "motion": "bends NO₃ groups"}, {"frequency_cm-1": 804, "symmetry": "Au (∥ b)", "relative_intensity": 0, "raman_active": false, "kinetic_energy": "N 76%, O 24%", "motion": "bends NO₃ groups"}, {"frequency_cm-1": 804, "symmetry": "Bg", "relative_intensity": null, "raman_active": true, "kinetic_energy": "N 76%, O 24%", "motion": "bends NO₃ groups"}, {"frequency_cm-1": 805, "symmetry": "Ag", "relative_intensity": null, "raman_active": true, "kinetic_energy": "N 76%, O 24%", "motion": "bends NO₃ groups"}, {"frequency_cm-1": 806, "symmetry": "Bu (⊥ b)", "relative_intensity": 2, "raman_active": false, "kinetic_energy": "N 77%, O 23%", "motion": "bends NO₃ groups"}, {"frequency_cm-1": 881, "symmetry": "Ag", "relative_intensity": null, "raman_active": true, "kinetic_energy": "O 100%", "motion": "stretches Np–O"}, {"frequency_cm-1": 889, "symmetry": "Au (∥ b)", "relative_intensity": 0, "raman_active": false, "kinetic_energy": "O 100%", "motion": "stretches Np–O"}, {"frequency_cm-1": 976, "symmetry": "Bu (⊥ b)", "relative_intensity": 39, "raman_active": false, "kinetic_energy": "O 88%", "motion": "stretches Np–O"}, {"frequency_cm-1": 981, "symmetry": "Bg", "relative_intensity": null, "raman_active": true, "kinetic_energy": "O 88%", "motion": "stretches Np–O"}, {"frequency_cm-1": 1052, "symmetry": "Bu (⊥ b)", "relative_intensity": 5, "raman_active": false, "kinetic_energy": "O 96%", "motion": "stretches N–O symmetrically"}, {"frequency_cm-1": 1053, "symmetry": "Au (∥ b)", "relative_intensity": 3, "raman_active": false, "kinetic_energy": "O 97%", "motion": "stretches N–O symmetrically"}, {"frequency_cm-1": 1054, "symmetry": "Bg", "relative_intensity": null, "raman_active": true, "kinetic_energy": "O 97%", "motion": "stretches N–O symmetrically"}, {"frequency_cm-1": 1055, "symmetry": "Ag", "relative_intensity": null, "raman_active": true, "kinetic_energy": "O 97%", "motion": "stretches N–O symmetrically"}, {"frequency_cm-1": 1056, "symmetry": "Ag", "relative_intensity": null, "raman_active": true, "kinetic_energy": "O 97%", "motion": "stretches N–O symmetrically"}, {"frequency_cm-1": 1057, "symmetry": "Au (∥ b)", "relative_intensity": 0, "raman_active": false, "kinetic_energy": "O 97%", "motion": "stretches N–O symmetrically"}, {"frequency_cm-1": 1251, "symmetry": "Bu (⊥ b)", "relative_intensity": 74, "raman_active": false, "kinetic_energy": "N 69%, O 31%", "motion": "stretches N–O antisymmetrically"}, {"frequency_cm-1": 1275, "symmetry": "Bu (⊥ b)", "relative_intensity": 6, "raman_active": false, "kinetic_energy": "N 71%, O 29%", "motion": "stretches N–O antisymmetrically"}, {"frequency_cm-1": 1276, "symmetry": "Bg", "relative_intensity": null, "raman_active": true, "kinetic_energy": "N 70%, O 30%", "motion": "stretches N–O antisymmetrically"}, {"frequency_cm-1": 1294, "symmetry": "Au (∥ b)", "relative_intensity": 58, "raman_active": false, "kinetic_energy": "N 71%, O 29%", "motion": "stretches N–O antisymmetrically"}, {"frequency_cm-1": 1294, "symmetry": "Bg", "relative_intensity": null, "raman_active": true, "kinetic_energy": "N 71%, O 29%", "motion": "stretches N–O antisymmetrically"}, {"frequency_cm-1": 1301, "symmetry": "Ag", "relative_intensity": null, "raman_active": true, "kinetic_energy": "N 71%, O 29%", "motion": "stretches N–O antisymmetrically"}, {"frequency_cm-1": 1533, "symmetry": "Ag", "relative_intensity": null, "raman_active": true, "kinetic_energy": "N 67%, O 33%", "motion": "stretches N–O antisymmetrically"}, {"frequency_cm-1": 1537, "symmetry": "Au (∥ b)", "relative_intensity": 100, "raman_active": false, "kinetic_energy": "N 67%, O 33%", "motion": "stretches N–O antisymmetrically"}, {"frequency_cm-1": 1538, "symmetry": "Bu (⊥ b)", "relative_intensity": 90, "raman_active": false, "kinetic_energy": "N 67%, O 33%", "motion": "stretches N–O antisymmetrically"}, {"frequency_cm-1": 1542, "symmetry": "Ag", "relative_intensity": null, "raman_active": true, "kinetic_energy": "N 67%, O 33%", "motion": "stretches N–O antisymmetrically"}, {"frequency_cm-1": 1543, "symmetry": "Bg", "relative_intensity": null, "raman_active": true, "kinetic_energy": "N 67%, O 33%", "motion": "stretches N–O antisymmetrically"}, {"frequency_cm-1": 1571, "symmetry": "Au (∥ b)", "relative_intensity": 3, "raman_active": false, "kinetic_energy": "N 67%, O 33%", "motion": "stretches N–O antisymmetrically"}]}, "ground_state": {"method": "r²SCAN", "program": "dft", "energy_above_hull_meV_per_atom": 0, "magnetic_order": "ferromagnetic", "kind_of_order_is_decided_in_this_method": false}, "notes_on_the_results": {"notes": ["The second strongest line, at 1538 cm⁻¹, is 90% as strong as the strongest, so a small error could make them change places.", "The Born charges, as means over directions and each element's atoms, are 1.36 for K, 3.65 for Np, 1.95 for N and −0.99 for O. A line's dipole needn't follow from the mean Born charges, since their principal values run from 0.24 to 3.31 for N and from −2.15 to −0.22 for O.", "The polar mode at 26 cm⁻¹ is so soft that a small error in the forces would move it far.", "The lowest vibration at Γ, at 26 cm⁻¹, is too near zero to tell whether the crystal would distort.", "The remaining notes are on the crystal's structure and ground state.", "The crystal's relaxation began in space group R-3c with 32 atoms in the primitive cell, and didn't keep that symmetry.", "The magnetic order is undecided, since the lowest states are too close to rank with confidence."]}, "run_times": {"this_property": ["r²SCAN finite-difference Γ-point phonons with their ground state, 2 runs (32 atoms, spin-polarised): 87 min (48 k-points) and 3.5 h (196 k-points) on 16 vCPUs (AMD EPYC).", "r²SCAN single point with Berry-phase polarisation, 49 runs (32 atoms, 5×5×5 k-mesh, spin-polarised): 3.6 to 10 min each on 16 vCPUs, summing to 5.6 h.", "HSE06 single point (32 atoms, 24 k-points, spin-polarised): 9.2 min on 16 vCPUs (AMD EPYC).", "HSE06 DFPT permittivity and Born charges with their ground state (32 atoms, 24 k-points, spin-polarised): 47 min on 32 vCPUs (AMD EPYC).", "Together these used 196 vCPU-hours."]}}